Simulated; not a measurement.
{"formula": "Ag8Te3Se", "space_group": "P1", "property": "Seebeck coefficient against doping and temperature", "of": {"carriers": "electrons"}, "method": {"name": "Boltzmann equation at a constant relaxation time, on r²SCAN's bands with spin–orbit coupling", "program": "The DFT code and BoltzTraP2 26.3.1", "known_error": "In our tests on 18 doped crystals with gaps under 1 eV in r²SCAN, it missed 76 measured coefficients by 24 μV/K in the median, and nine in ten by under 100. Our checks add no k-points between the lines that a note describes, so a value can occasionally be off by several times what they show, above all where many bands cross near an edge, as in a supercell."}, "notes": ["The undoped values hang on the gap, and the coefficient above all on the assumption that electrons and holes have the same relaxation time. At 300 K they hold only for a perfect crystal, since a real one's defects can outnumber so few carriers.", "Each mass is that of one parabolic band with as many electrons and the same conductivity or Seebeck coefficient. Those are of the electrons alone, and count the undoped crystal's own among them.", "The values without an axis are for grains of all orientations side by side. In so low a symmetry the axes are the conductivity's principal ones, which are found anew at each doping and temperature.", "While one sign of carrier conducts, the coefficient depends on how the relaxation time changes with energy, and not on its length. The second set of values has scattering in proportion to the density of states, which in doped crystals missed measurements by more, nearly always falling short, and sometimes had the wrong sign.", "Doping only moves the Fermi level in the static crystal's bands, which is crude at 10²¹ per cm³. Phonon drag and polarons are left out, and whether the crystal can be so doped or so heated isn't calculated.", "The remaining notes are on the crystal's structure and ground state.", "r²SCAN puts Cu's and Ag's filled d levels too high, so such a compound's gap is typically 0.6 to 1.1 eV too narrow, and can close."], "caution": "Some of these results are doubtful; see the notes after them.", "values": {"net_doping_per_cm3": [1e+18, 1e+19, 1e+20, 1e+21], "seebeck_coefficient_microvolt_per_K": {"300 K": [-321, -136, -33, null], "600 K": [-188, -199, -67, null], "900 K": [-119, -158, -102, null]}, "seebeck_coefficient_with_scattering_by_density_of_states_microvolt_per_K": {"300 K": [-287, -104, -8, null], "600 K": [-266, -163, -21, null], "900 K": [-192, -164, -39, null]}, "seebeck_coefficient_by_axis_microvolt_per_K": {"best conducting": {"300 K": [-316, -131, -32, null], "600 K": [-264, -198, -64, null], "900 K": [-194, -194, -99, null]}, "second": {"300 K": [-327, -143, -35, null], "600 K": [-132, -202, -71, null], "900 K": [-69, -133, -108, null]}, "third": {"300 K": [-328, -143, -33, null], "600 K": [-89, -198, -66, null], "900 K": [-34, -111, -103, null]}}, "conductivity_over_relaxation_time_1e18_per_ohm_m_s": {"300 K": [0.12, 1.2, 9.5, null], "600 K": [0.37, 1.2, 9.1, null], "900 K": [1.4, 1.8, 8.5, null]}, "conductivity_over_relaxation_time_by_axis_1e18_per_ohm_m_s": {"best conducting": {"300 K": [0.21, 2.0, 14, null], "600 K": [0.54, 1.9, 14, null], "900 K": [1.9, 2.7, 13, null]}, "second": {"300 K": [0.095, 0.99, 8.7, null], "600 K": [0.33, 1.0, 8.4, null], "900 K": [1.3, 1.7, 7.8, null]}, "third": {"300 K": [0.061, 0.64, 5.5, null], "600 K": [0.23, 0.65, 5.2, null], "900 K": [0.9, 1.1, 4.9, null]}}, "undoped_seebeck_coefficient_microvolt_per_K": {"300 K": -274, "600 K": -147, "900 K": -112}, "undoped_seebeck_coefficient_with_scattering_by_density_of_states_microvolt_per_K": {"300 K": -535, "600 K": -280, "900 K": -194}, "undoped_seebeck_coefficient_by_axis_microvolt_per_K": {"best conducting": {"300 K": -462, "600 K": -255, "900 K": -192}, "second": {"300 K": null, "600 K": -75, "900 K": -59}, "third": {"300 K": -26, "600 K": -20, "900 K": -22}}, "undoped_conductivity_over_relaxation_time_1e18_per_ohm_m_s": {"300 K": 0.0067, "600 K": 0.32, "900 K": 1.3}, "undoped_conductivity_over_relaxation_time_by_axis_1e18_per_ohm_m_s": {"best conducting": {"300 K": 0.0098, "600 K": 0.45, "900 K": 1.8}, "second": {"300 K": 0.0059, "600 K": 0.3, "900 K": 1.3}, "third": {"300 K": 0.0043, "600 K": 0.21, "900 K": 0.89}}, "undoped_carriers_of_each_sign_per_cm3": {"300 K": 4.3e+16, "600 K": 2.2e+18, "900 K": 1e+19}, "fermi_level_above_the_conduction_band_bottom_eV": {"300 K": [-0.03, 0.05, 0.28, null], "600 K": [-0.06, 0.02, 0.27, null], "900 K": [-0.03, 0.01, 0.24, null]}, "conductivity_mass_in_electron_masses": {"300 K": [0.23, 0.23, 0.3, null], "600 K": [0.24, 0.25, 0.31, null], "900 K": [0.27, 0.27, 0.33, null]}, "seebeck_mass_in_electron_masses": {"300 K": [0.26, 0.25, 0.24, null], "600 K": [0.25, 0.24, 0.25, null], "900 K": [0.25, 0.25, 0.27, null]}, "highest_power_factor_over_relaxation_time_1e10_W_per_m_K2_s": {"300 K": 2.3, "600 K": 5.5, "900 K": 12}, "doping_at_that_power_factor_per_cm3": {"300 K": 9e+18, "600 K": 2e+19, "900 K": 4e+20}, "seebeck_coefficient_at_that_power_factor_microvolt_per_K": {"300 K": -144, "600 K": -143, "900 K": -76}, "with_a_coefficient_of_at_least_100_microvolt_per_K": {"highest_power_factor_over_relaxation_time_1e10_W_per_m_K2_s": {"900 K": 9.0}, "doping_at_that_power_factor_per_cm3": {"900 K": 7e+19}, "seebeck_coefficient_at_that_power_factor_microvolt_per_K": {"900 K": -120}}, "gap_of_these_bands_eV": 0.3}, "structure": {"cell": {"a": 4.668, "b": 7.346, "c": 8.222, "alpha": 84.68, "beta": 90.33, "gamma": 89.51}, "sites": [["Ag", "1a", 0, 0, 0], ["Ag", "1a", 0.014, 0.858, 0.3574], ["Ag", "1a", 0.2311, 0.6224, 0.8378], ["Ag", "1a", 0.3765, 0.5301, 0.3892], ["Ag", "1a", 0.5019, 0.8131, 0.1214], ["Ag", "1a", 0.5261, 0.9679, 0.7669], ["Ag", "1a", 0.7358, 0.2112, 0.2917], ["Ag", "1a", 0.9015, 0.2934, 0.7383], ["Te", "1a", 0.2197, 0.1632, 0.4891], ["Te", "1a", 0.4819, 0.2323, 0.9867], ["Te", "1a", 0.7181, 0.6602, 0.6319], ["Se", "1a", 0.9982, 0.6198, 0.1363]], "relaxed_in": "r²SCAN", "starting_structure": "a calculated one from the Alexandria database"}, "ground_state": {"method": "r²SCAN", "program": "dft", "energy_above_hull_meV_per_atom": 25, "magnetic_order": "none"}, "notes_on_the_results": {"notes": ["The undoped crystal's own electrons and holes change the coefficient by 10 μV/K or more up to 10¹⁹ per cm³ at 600 K and up to 10¹⁹ at 900 K, and the second set's often at heavier doping and lower temperature too. Those values hang on the gap, and on giving electrons and holes the same relaxation time. r²SCAN usually makes a gap too narrow. HSE06 gives these bands a gap of 0.56 eV.", "The bands have a gap of 0.30 eV, against a gap of 0.34 eV without spin–orbit coupling.", "Within 0.3 eV of their bottom, the conduction bands have minima at Γ (one valley).", "The sums count the calculated bands' states within 1.2 eV of the band edges, with BoltzTraP2's limit on the Fermi function's argument (fd._FD_XMAX) set to 60. For the second set, our script finds the mean squared velocity at each energy in bins of 0.005 meV, on up to eight randomly shifted k-meshes.", "BoltzTraP2 interpolated the bands from 1,223 k-points that symmetry leaves distinct, and misses further points near the edges by about 2 meV. The crystal's lattice planes lie up to 8.2 Å apart, so each k-point near a band edge was put on a line of 12 across the zone, at right angles to those planes. As a check, the sums were repeated with lines of half as many, and with a Fourier series that is smoother from one line to the next, and on a coarser mesh of the interpolated bands, each time with other random shifts. That changes the given tables of Seebeck coefficients and conductivities by 4% or less, with a coefficient's size taken as at least 86 μV/K and at most 500. Any that it changes by over 5%, or doesn't give, is null, as is an axis's coefficient wherever its conductivity is. So is any mass or power factor that rests on one, or itself changes by over 10%, or whose best doping isn't settled.", "A Seebeck coefficient is also null where the Fermi level would lie over 0.5 eV beyond the gap, which wasn't calculated.", "The highest power factor is sought among the dopings of 10¹⁷ to 10²¹ per cm³ that give the coefficient the carriers' own sign, and leave the Fermi level within 0.5 eV of the gap. At 900 K it is still rising at one of those limits. At 900 K its coefficient is under 100 μV/K in size, so the carriers' own conduction of heat would leave a poor thermoelectric."]}, "run_times": {"this_property": ["r²SCAN+SOC single point with band energies, 4 runs (12 atoms, 72 k-points): from 1.9 min (bands at 74 k-points) to 2.8 min (bands at 172 k-points) on 16 vCPUs (Intel Xeon), summing to 9.2 min.", "r²SCAN+SOC single point with band energies, 4 runs (12 atoms, 72 k-points): from 2.2 min to 11 min (both of those: bands at 188 k-points) on 16 vCPUs (Intel Xeon), summing to 19 min.", "BoltzTraP2, band interpolation and Boltzmann transport, 4 runs (12 atoms, 14 bands): from 29 s to 47 s (both of those: 1,223 irreducible k-points) on 4 vCPUs, summing to 2.3 min.", "BoltzTraP2, band interpolation and search for valleys (12 atoms, 14 bands, 476 irreducible k-points): 5 s on 4 vCPUs (AMD EPYC).", "Together these used 7.7 vCPU-hours."]}}